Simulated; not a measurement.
{"formula": "La2Au3SnGe4", "space_group": "P-4m2", "property": "relaxed structure and formation energy", "method": {"name": "r²SCAN", "program": "our DFT code", "known_error": "On alloys and other crystals with few anions or none in our tests, it missed measured formation enthalpies by 0.05 eV per atom and volumes by 1.5% on average. Its competing phases and elements may have used any of our builds. Put on one zero, their energies agreed within 0.13 meV per atom in nine of ten, but about one magnetic run in fifty ended in another state."}, "notes": ["A learned potential took the relaxation's first steps, and DFT finished it. No distortion of lower symmetry was looked for, except any that an order of spins or orbitals brings, so the crystal may be unstable against one.", "The values with spin–orbit coupling rest on a further run, with no atom moved. All the others leave it out. In our tests on six compounds, our DFT code and VASP differed by 0.01 eV per atom on average in the coupling's effect on the formation energy.", "The hull is built from a list of measured and predicted phases of these elements, in the same method. Most of those were relaxed by a learned potential and then loosely by DFT, which in a few left the potential's cell as it was.", "In our tests the cohesive energies of 22 transition metals missed by 0.4 eV per atom on average, and a compound carries its elements' errors in proportion.", "The states at the Fermi level are averaged over about 0.1 eV.", "A label such as Au1 counts that element's sites, in the structure's order.", "The formation energy is relative to double hcp La, fcc Au, grey Sn and diamond Ge.", "Our list of phases has no other structure of this formula, so none was compared.", "r²SCAN puts grey tin, the reference for Sn, about 0.1 eV per atom too far below white tin, the metal (against the real difference in Mehl et al., arXiv:2010.07168). So a metal's formation energy can be about 0.1 eV too high for each Sn atom, as our fit to measured intermetallics also finds, with a wide scatter. That changes its energy above the hull only where elemental Sn is a competing phase."], "values": {"formation_energy_eV_per_atom": -0.523, "energy_above_hull_meV_per_atom": 100, "cohesive_energy_eV_per_atom": 4.21, "band_gap_eV": 0.0, "states_at_fermi_level_per_eV_per_atom": 0.38, "unenhanced_sommerfeld_coefficient_mJ_per_K2_per_mol_of_atoms": 0.89, "density_g_per_cm3": 9.59, "volume_Å3_per_atom": 22.12, "magnetic_order": "none", "formation_energy_with_spin_orbit_eV_per_atom": -0.54, "band_gap_with_spin_orbit_eV": 0.0, "states_at_fermi_level_with_spin_orbit_per_eV_per_atom": 0.36, "dimensions_of_bonding": 3, "is_polar": false, "nearest_neighbours_Å": {"Au–Ge": 2.49, "Sn–Ge": 2.73, "La–Ge": 3.36}, "neighbours": {"La": "8 Ge (4 at 3.36 and 4 at 3.53 Å), 7 Au (4 at 3.51, 2 at 3.55 and 1 at 3.61 Å) and 2 Sn at 3.55 Å [1 more Ge at 4.11 Å]", "Au1": "4 Ge at 2.73 Å, 4 Sn at 3.29 Å and 4 La at 3.55 Å", "Au2": "5 Ge (1 at 2.49 and 4 at 2.62 Å) and 5 La (4 at 3.51 and 1 at 3.61 Å)", "Sn": "4 Ge at 2.73 Å, 4 Au at 3.29 Å and 4 La at 3.55 Å", "Ge1 and Ge2": "4 Au at 2.62 Å, 4 Ge at 3.29 Å and 4 La at 3.36 Å", "Ge3": "3 Au (1 at 2.49 and 2 at 2.73 Å), 2 Sn at 2.73 Å and 4 La at 3.53 Å [1 more La at 4.11 Å]"}, "lowest_mixture_of_other_formulas": [{"formula": "La3Au4Ge4", "space_group": "C2/m", "share_of_atoms": 0.55, "formation_energy_eV_per_atom": -0.829, "structure_is_from": "Alexandria"}, {"formula": "LaAu2Sn2", "space_group": "P2_1/m", "share_of_atoms": 0.25, "formation_energy_eV_per_atom": -0.669, "structure_is_from": "our own calculations"}, {"formula": "Ge", "share_of_atoms": 0.2}], "energy_above_that_mixture_meV_per_atom": 100}, "structure": {"cell": {"a": 4.655, "c": 10.211}, "sites": [["La", "2g", 0, 0.5, 0.2629], ["Au", "1a", 0, 0, 0], ["Au", "2g", 0, 0.5, 0.6169], ["Sn", "1b", 0.5, 0.5, 0], ["Ge", "1c", 0.5, 0.5, 0.5], ["Ge", "1d", 0, 0, 0.5], ["Ge", "2g", 0, 0.5, 0.8608]], "relaxed_in": "r²SCAN", "before_relaxation": {"source": "a calculated one from the Alexandria database", "space_group": "P-4m2", "cell": {"a": 4.655, "c": 10.433}, "sites": [["La", "2g", 0, 0.5, 0.2637], ["Au", "1a", 0, 0, 0], ["Au", "2g", 0, 0.5, 0.6193], ["Sn", "1b", 0.5, 0.5, 0], ["Ge", "1c", 0.5, 0.5, 0.5], ["Ge", "1d", 0, 0, 0.5], ["Ge", "2g", 0, 0.5, 0.8587]]}}, "notes_on_the_results": {"notes": ["No lower state came from starting with parallel or opposed spins."]}, "run_times": {"relaxation_and_ground_state": ["The learned potential PET-MAD, first guess at the structure, which DFT may not use (10 atoms): 12 s on 4 vCPUs (AMD EPYC).", "Our DFT code, r²SCAN single point, 9 runs: from 14 s (10 atoms, 144 k-points, light settings) to 64 s (20 atoms, 72 k-points, spin-polarised, light settings) on 4 vCPUs (AMD EPYC), summing to 4.9 min.", "Our DFT code, r²SCAN single point, 2 runs (20 atoms, 72 k-points, spin-polarised, light settings): 24 to 30 s each on 16 vCPUs (AMD EPYC).", "Our DFT code, r²SCAN relaxation (10 atoms, 192 k-points, 6 steps): 14 s on 16 vCPUs (AMD EPYC).", "Our DFT code, r²SCAN single point with band energies (10 atoms, 196 k-points, bands at 121 k-points): 16 s on 16 vCPUs (AMD EPYC).", "Our DFT code, r²SCAN single point with density of states (10 atoms, 147 k-points, 1,176-point k-mesh for the density of states): 17 s on 16 vCPUs (AMD EPYC).", "Our DFT code, r²SCAN+SOC single point with density of states (10 atoms, 147 k-points, 1,176-point k-mesh for the density of states): 50 s on 16 vCPUs (AMD EPYC).", "Together these used 61 vCPU-minutes."]}}